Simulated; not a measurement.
{"formula": "Zr3SiN", "space_group": "Cmcm", "property": "relaxed structure and formation energy", "method": {"name": "r²SCAN", "program": "dft", "known_error": "On compounds other than oxides and halides in our tests, it missed measured formation enthalpies by 0.06 eV per atom and volumes by 1.6% on average. Its competing phases and elements may have used one too. Put on one zero, their energies agreed within 0.13 meV per atom in nine of ten, but about one magnetic run in fifty ended in another state."}, "notes": ["A learned potential took the relaxation's first steps, and DFT finished it. No distortion of lower symmetry was looked for, except any that an order of spins or orbitals brings, so the crystal may be unstable against one.", "The hull is built from a list of measured and predicted phases of these elements, in the same method. Most of those were relaxed by a learned potential and then loosely by DFT, which in a few left the potential's cell as it was.", "In our tests the cohesive energies of 22 transition metals missed by 0.4 eV per atom on average, and a compound carries its elements' errors in proportion.", "The states at the Fermi level are averaged over about 0.1 eV.", "A label such as Zr1 counts that element's sites, in the structure's order.", "The formation energy is relative to ω-Zr (lower in r²SCAN than its usual form), diamond Si and N₂ molecules.", "Our list of phases has no other structure of this formula, so none was compared."], "structure": {"cell": {"a": 3.473, "b": 11.118, "c": 8.604}, "sites": [["Zr", "4c", 0, 0.0594, 0.25], ["Zr", "8f", 0, 0.3689, 0.0528], ["Si", "4c", 0, 0.7465, 0.25], ["N", "4a", 0, 0, 0]], "relaxed_in": "r²SCAN", "before_relaxation": {"source": "a calculated one, made by putting other elements into a structure from the Materials Project or the Crystallography Open Database and relaxing it with the learned potential PET-OMat", "space_group": "Cmcm", "cell": {"a": 3.432, "b": 11.131, "c": 8.682}, "sites": [["Zr", "4c", 0, 0.0554, 0.25], ["Zr", "8f", 0, 0.3676, 0.0511], ["Si", "4c", 0, 0.7456, 0.25], ["N", "4a", 0, 0, 0]]}}, "values": {"formation_energy_eV_per_atom": -1.302, "energy_above_hull_meV_per_atom": 0, "cohesive_energy_eV_per_atom": 6.61, "band_gap_eV": 0.0, "states_at_fermi_level_per_eV_per_atom": 0.43, "unenhanced_sommerfeld_coefficient_mJ_per_K2_per_mol_of_atoms": 1.01, "density_g_per_cm3": 6.31, "volume_Å3_per_atom": 16.61, "magnetic_order": "none", "dimensions_of_bonding": 3, "is_polar": false, "nearest_neighbours_Å": {"Zr–N": 2.25, "Zr–Si": 2.71}, "neighbours": {"Zr1": "2 N at 2.25 Å (146° apart), 2 Si at 2.71 Å and 10 Zr (4 at 3.22, 4 at 3.23 and 2 at 3.47 Å)", "Zr2": "2 N at 2.31 Å (97° apart), 3 Si (2 at 2.78 and 1 at 2.90 Å) and 10 Zr at 3.05 to 3.47 Å", "Si": "8 Zr (2 at 2.71, 4 at 2.78 and 2 at 2.90 Å)", "N": "6 Zr (2 at 2.25 and 4 at 2.31 Å) [NZr₆ octahedron, angles 83 to 97°]"}, "shortest_distances_of_other_pairs_Å": {"Si–Si": 3.47}, "lowest_mixture_of_other_formulas": [{"formula": "Zr2Si", "space_group": "I4/mcm", "share_of_atoms": 0.6, "formation_energy_eV_per_atom": -0.827, "structure_is_from": "the Materials Project"}, {"formula": "ZrN", "space_group": "P6_3/mmc", "share_of_atoms": 0.4, "formation_energy_eV_per_atom": -1.953, "structure_is_from": "our own calculations"}], "energy_above_that_mixture_meV_per_atom": -25}, "notes_on_the_results": {"notes": ["The ZrN in the mixture lies 16 meV per atom below a measured form, which is in space group Fm-3m (COD 1538058).", "The relaxed crystal is itself among the listed phases, one from Alexandria.", "No lower state came from starting with parallel spins."]}, "run_times": {"relaxation_and_ground_state": ["r²SCAN single point, 5 runs (10 atoms): from 8 s (81 k-points, spin-polarised) to 18 s (576 k-points) on 4 vCPUs (AMD EPYC), summing to 62 s.", "r²SCAN relaxation, 2 runs (10 atoms): 10 s (288 k-points, 6 steps) and 11 s (576 k-points, 4 steps) on 16 vCPUs.", "r²SCAN single point with band energies (10 atoms, 288 k-points, bands at 238 k-points): 10 s on 16 vCPUs (AMD EPYC).", "Together these used 12 vCPU-minutes."]}}